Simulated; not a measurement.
{"formula": "Sc2TaRu5Si2", "space_group": "P4/mbm", "property": "plasma frequency and Fermi velocity", "method": {"name": "r²SCAN", "program": "The DFT code and BoltzTraP2 26.3.1", "known_error": "In our tests on 28 metals, its plasma frequencies missed the measured ones by 13% in the median and were mostly too high, most of all in the magnets Fe and FeSn, at 1.7 and 2.6 times the measured."}, "notes": ["BoltzTraP2 interpolated the bands from 1176 irreducible k-points. The sums over the Fermi surface are at 300 K, without spin–orbit coupling. The plasma frequency is Drude's, unscreened. All electrons are taken to have one mean free path λ, which isn't calculated. Correlations that make electrons heavier are left out."], "structure": {"cell": {"a": 9.799, "c": 3.176}, "sites": [["Sc", "4g", 0.1727, 0.6727, 0], ["Ta", "2a", 0, 0, 0], ["Ru", "2c", 0, 0.5, 0.5], ["Ru", "8j", 0.0692, 0.2071, 0.5], ["Si", "4g", 0.3731, 0.8731, 0]], "relaxed_in": "r²SCAN", "starting_structure": "a calculated one from the Alexandria database"}, "values": {"plasma_frequency_eV": 2.53, "rms_fermi_velocity_1e5_m_per_s": 3.06, "resistivity_times_mean_free_path_1e-16_ohm_m2": 25.6, "lowest_plasma_frequency_eV": 2.09, "highest_plasma_frequency_eV": 3.24, "resistivity_times_mean_free_path_along_best_axis_1e-16_ohm_m2": 16.1, "resistivity_times_mean_free_path_along_worst_axis_1e-16_ohm_m2": 36.3}, "ground_state": {"method": "r²SCAN", "program": "dft", "energy_above_hull_meV_per_atom": 0, "magnetic_order": "none"}, "notes_on_the_results": {"notes": ["The plasma frequency is 2.09 eV in the ab plane and 3.24 along c, with a root mean square of 2.53. On their own k-mesh, these sums have 0.40 states per eV and atom at the Fermi level.", "The resistivity times λ is 36.3 × 10⁻¹⁶ Ω m² in the ab plane and 16.1 along c, with a harmonic mean of 25.6."]}, "run_times": {"this_property": ["r²SCAN single point with band energies, 10 runs (20 atoms, 144 k-points): from 11 s (bands at 42 k-points) to 52 s (bands at 320 k-points) on 16 vCPUs (AMD EPYC), summing to 6.0 min.", "BoltzTraP2, band interpolation and Boltzmann transport, 5 runs (20 atoms, 10 bands): from 3 s (42 irreducible k-points) to 12 s (1,176 irreducible k-points) on 4 vCPUs (AMD EPYC), summing to 25 s.", "Together these used 98 vCPU-minutes."]}}